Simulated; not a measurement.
{"material": "amorphous Al₇₈Si₁₇Sr₅ oxide", "family": "silicate glasses and oxynitrides", "design": {"base": "Al", "second": "Si", "second_percent": 17, "third": "Sr", "third_percent": 5, "fourth": null, "fourth_percent": 0, "nitrogen": 0}, "nominal_atomic_percent": {"Al": 30.47, "O": 60.94, "Si": 6.64, "Sr": 1.95}, "method": "The learned potential PET-MAD-S 1.6 cooled 6 melts of about 98 atoms (starting temperature 3100 to 3600 K) at 67 to 80 K/ps, with its pressure corrected to DFT's, to 45% of their starting temperature, and then to 300 K in a few ps. r²SCAN+rVV10 then relaxed each glass's atoms and volume at 0 K. Springs kept the hot anions from pairing. So fast a quench leaves more disorder than a real glass has, and the composition may really crystallise or unmix. VASP then calculated the cells in r²SCAN+rVV10 at one k-point, without spin. A learned potential proposes how the ions follow a strain or a field, and directions in which it slides are pinned. That can leave one cell's modulus a fifth too high. The moduli are Voigt's averages, an upper bound. Neighbours are counted within 1.32 times the cation's usual distance to its three nearest anions, and their means are over the cations. The mean bond length averages each kind of bond's median. The formation energy is from the elements' crystals and molecules, with no correction. The electrons' responses are plain r²SCAN's. The spectrum is of independent electrons on a finer mesh, with the empty bands raised by HSE06's shift. Tauc's line is fitted where α is 30,000 to 200,000 per cm, and no gap is given where it ends well below the cells' lowest transitions. The index is at 633 nm, from ε∞ in a finite field, with that spectrum's dispersion.", "check_against_measurements": {"summary": "Against measurements on dense films and bulk glasses of oxides and oxynitrides, this method's mean error, and its root-mean-square error in a change, were: density 1% low and 5% (45 cases); Young's modulus 18% low and 21% (29 cases); index 1% high and 3% (34 cases); dielectric constant κ 3% low and 37% (76 cases); Tauc gap 13% low and 23% (31 cases, and 1 with no value). Over amorphous materials of all sorts, they were 1% high and 2% for 50 bond lengths, and 1% high and 13% for 53 coordination numbers. No formation energy or thermal conductivity was compared.", "properties": {"density": {"bar": "met", "least_change_taken_as_resolved": "12%"}, "Young's modulus": {"bar": "missed, with an error in a change of 21% (23% among films), against a bar of 11% and 64% for predicting no change", "least_change_taken_as_resolved": "26%"}, "refractive index": {"bar": "missed, with an error in a change of 4.1% among films, against a bar of 3.5% and 19% for predicting no change", "least_change_taken_as_resolved": "7%"}, "dielectric constant κ": {"bar": "missed, with an error in a change of 37% (45% among films), against a bar of 15% and 90% for predicting no change", "least_change_taken_as_resolved": "45%"}, "Tauc gap": {"bar": "missed, with an error in a change of 23%, against a bar of 9% and 39% for predicting no change", "least_change_taken_as_resolved": "26%"}, "mean bond length": {"bar": "missed, with an error in a change of 2.7% among films, against a bar of 2% and 22% for predicting no change", "least_change_taken_as_resolved": "4%"}, "mean coordination number": {"bar": "missed, with an error in a change of 13% (15% among films), against a bar of 10% and 69% for predicting no change", "least_change_taken_as_resolved": "17%"}}}, "density_g_per_cm3": {"mean": 3.071, "standard_error": 0.033, "cells": 6}, "youngs_modulus_gpa": {"mean": 129.939, "standard_error": 4.611, "cells": 6}, "refractive_index": {"mean": 1.636, "standard_error": 0.008, "cells": 4}, "static_dielectric_constant": {"mean": 7.958, "standard_error": 0.51, "cells": 4}, "tauc_gap_ev": {"mean": 5.892, "standard_error": 0.064, "cells": 4}, "mean_coordination": {"mean": 4.584, "standard_error": 0.039, "cells": 6}, "mean_bond_length_angstrom": {"mean": 1.845, "standard_error": 0.006, "cells": 6}, "formation_energy_ev_per_atom": {"mean": -3.182, "standard_error": 0.009, "cells": 6}, "neighbours": {"Al": {"O": {"number": 4.517, "median_distance_angstrom": 1.805}}, "O": {"Al": {"number": 2.258, "median_distance_angstrom": 1.805}, "Si": {"number": 0.439, "median_distance_angstrom": 1.63}, "Sr": {"number": 0.244, "median_distance_angstrom": 2.608}}, "Si": {"O": {"number": 4.051, "median_distance_angstrom": 1.63}}, "Sr": {"O": {"number": 7.333, "median_distance_angstrom": 2.608}}}, "spectrum": {"note": "Near and below the gap it includes the defect states that so fast a quench leaves.", "photon_energy_ev": [4.9, 5.4, 5.9, 6.4, 6.9, 7.4, 7.9, 8.4, 8.9], "epsilon_2": [0.0, 0.001, 0.021, 0.067, 0.181, 0.339, 0.531, 0.789, 0.987]}, "notes_on_the_results": {"remarks": ["HSE06's highest filled and lowest empty levels at Γ, which may be a defect's, lie 5.55, 5.78, 5.51, 5.70 eV apart in the cells. It puts the six levels on each side of the gap 1.16 eV further apart, on average, than r²SCAN does.", "Tauc's line is fitted to the cells' mean r²SCAN spectrum of independent electrons, raised by that much, where α is 30,000 to 200,000 cm⁻¹. α first reaches 10,000 cm⁻¹ at 6.35 eV and 100,000 cm⁻¹ at 7.70 eV.", "The cells' own indices are 1.655, 1.626, 1.619, 1.644, and those cells' mean density is 3.064 g/cm³."]}, "run_times": ["melt and quench on the learned potential PET-MAD-S 1.6, 5 runs (97 to 100 atoms): 2,886 to 4,397 s each on 4 vCPUs (AMD EPYC, Intel Xeon).", "r²SCAN+rVV10 relaxation in VASP, 6 runs (97 to 100 atoms): 166 to 388 s each on 16 vCPUs (AMD EPYC, Intel Xeon).", "r²SCAN response to a field in VASP, 4 runs (97 to 100 atoms): 463 to 1,135 s each on 16 vCPUs (AMD EPYC, Intel Xeon).", "r²SCAN+rVV10 force constants in VASP, 4 runs (97 to 100 atoms): 259 to 610 s each on 16 vCPUs (AMD EPYC, Intel Xeon).", "r²SCAN+rVV10 elastic constants in VASP, 6 runs (97 to 100 atoms): 527 to 961 s each on 16 vCPUs (AMD EPYC, Intel Xeon).", "HSE06 levels in VASP, 4 runs (97 to 100 atoms): 81 to 149 s each on 16 vCPUs (AMD EPYC, Intel Xeon).", "r²SCAN optical spectrum in VASP, 4 runs (97 to 100 atoms): 346 to 411 s each on 16 vCPUs (AMD EPYC, Intel Xeon).", "melt and quench on the learned potential PET-MAD-S 1.6 (with VASP's single points, to correct its pressure) (97 atoms): 4,998 s on 4 vCPUs (AMD EPYC)."]}